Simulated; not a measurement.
{"formula": "ErCuSn", "space_group": "P6_3/mmc", "property": "surface energy and work function", "of": {"face": "(1 1 -2 1)", "termination": "half a plane of Er, with CuSn at 0.53 Å beneath it as cut"}, "method": {"name": "r²SCAN on a slab", "program": "our DFT code", "known_error": "In our r²SCAN tests, work functions were 0.2 eV too low on average and up to 0.7 (37 faces of 16 crystals), and five elements' mean surface energies within 21% of measurement; compounds' are untested."}, "notes": ["The surface stress is rough: in our test on one face of a metal, it went from 0.8 to 1.9 N/m with the mesh and the thickness.", "The cut leaves half of one plane on each side, and a face that ends in a whole plane can have very different values.", "The cut breaks 15.2 Er–Cu (3.16 Å), 15.2 Er–Sn (3.16 Å), 6.7 Cu–Sn (2.57 Å) and 1.7 Er–Er (3.68 Å) bonds per nm², for the two new faces together.", "The slab is bare and stoichiometric. A learned potential (PET-OMat) chose its cut and starting positions, from which r²SCAN relaxed it, with its middle held. A reconstruction may have been missed, and no other thickness was tried.", "The values leave out spin–orbit coupling.", "The remaining notes are on the crystal's structure and ground state.", "A real form can lie above another if it is made at high pressure or temperature. DFT can also misrank two forms, as r²SCAN puts rutile above anatase, and hcp Co above bcc.", "Er is calculated as trivalent, with its 4f electrons held in the core, so their moment and levels are left out. Its PAW file is pslibrary's, regenerated with an added f projector that was set by agreement with VASP.", "The ground state's values with spin–orbit coupling are our DFT code's without it, plus the changes that VASP finds in r²SCAN, since our DFT code can't add it with our PAW files that hold 4f electrons in the core."], "caution": "Some of these results are doubtful; see the notes after them.", "structure": {"cell": {"a": 4.456, "c": 7.363}, "sites": [["Er", "2a", 0, 0, 0], ["Cu", "2c", "1/3", "2/3", 0.25], ["Sn", "2d", "1/3", "2/3", 0.75]], "relaxed_in": "r²SCAN", "starting_structure": "a calculated one from the Materials Project", "slab": {"atoms": 60, "thickness_A": 10.7, "surface_cell": {"a": 8.61, "b": 13.9, "gamma": 83.0}}}, "values": {"surface_energy_J_per_m2": null, "work_function_eV": 3.84, "tensile_surface_stress_averaged_over_directions_N_per_m": 1.1, "outer_atoms_move_out_from_slab_middle_A": {"Er": -0.27}}, "ground_state": {"method": "r²SCAN", "program": "our DFT code", "energy_above_hull_meV_per_atom": 80, "magnetic_order_without_4f_moments": "none"}, "notes_on_the_results": {"notes": ["Relaxed in a learned potential, the crystal would itself distort in this face's cell. That may have lowered the surface energy by up to 0.14 J/m², so it isn't given as a value. The slab's free planes may have distorted too, so its other values are less sure.", "Relaxing forms new Cu–Sn bonds of 2.74 Å in place of severed ones.", "Another cut of this face gives 1.41 J/m², as the mean of its two sides.", "Another cut of this face, which the learned potential puts about as low or lower, wasn't calculated to the end or failed a check.", "The remaining notes are on the crystal's structure and ground state.", "The crystal lies 80 meV per atom above another structure of this formula, one built by analogy with a form of ErAuSn, in space group F-43m."]}, "run_times": {"this_property": ["The learned potential PET-OMat, first guess at the structure, which DFT may not use (6 atoms): 7 s on 4 vCPUs (AMD EPYC).", "The learned potential PET-OMat, screening and relaxations of candidate slabs, 4 runs (at most 112 atoms): from 71 s (1 face) to 5.8 min (13 faces) on 16 vCPUs (AMD EPYC), summing to 11 min.", "Our DFT code, r²SCAN relaxation in a fixed cell, 7 runs (cell with vacuum): from 69 s (42 atoms, 20 k-points, 6 steps) to 4.6 min (60 atoms, 15 k-points, 8 steps) on 16 vCPUs (AMD EPYC), summing to 19 min.", "Our DFT code, r²SCAN single point, 11 runs: from 35 s (6 atoms, 1,519 k-points) to 6.7 min (60 atoms, 28 k-points, cell with vacuum) on 16 vCPUs, summing to 27 min.", "Our DFT code, r²SCAN single point (6 atoms, 1,820 k-points): 2.1 min on 4 vCPUs (Intel Xeon).", "Together these used 15 vCPU-hours.", "These runs were for 7 cuts of its faces together."]}}